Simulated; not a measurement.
{"formula": "Ba3Mg2Au4", "space_group": "C2/m", "property": "Mössbauer parameters", "of": {"nucleus": "197Au"}, "method": {"name": "r²SCAN", "program": "dft", "known_error": "Those of linear gold(I) were 11 to 38% too small, and those of square-planar gold(III) up to 1.9 mm/s off, most of all where the measured one is near zero."}, "notes": ["Spin–orbit coupling is left out, which can move the gradients at and beside Au. In our tests it moved some heavy elements' by next to nothing, and Bi's in Bi₂Se₃ by over half.", "Where the asymmetry is near 1, the signs and Vzz's axis say little.", "The line was fitted to shifts from −1.47 to +2.45 mm/s, so one outside that range may be further off."], "structure": {"cell": {"a": 12.99, "b": 4.65, "c": 9.555, "beta": 114.09}, "sites": [["Ba", "2a", 0, 0, 0], ["Ba", "4i", 0.3783, 0, 0.3002], ["Mg", "4i", 0.3169, 0, 0.647], ["Au", "4i", 0.0977, 0, 0.4137], ["Au", "4i", 0.2866, 0, 0.9222]], "relaxed_in": "r²SCAN", "starting_structure": "a calculated one from the Alexandria database"}, "values": {"sites": {"Au1": {"isomer_shift_mm_per_s": null, "quadrupole_splitting_mm_per_s": 0.63, "Vzz_1e21_V_per_m2": 5.5, "asymmetry": 0.68, "Vzz_axis": "at 86° to its shortest bond (to Mg)"}, "Au2": {"isomer_shift_mm_per_s": null, "quadrupole_splitting_mm_per_s": 2.54, "Vzz_1e21_V_per_m2": 21.1, "asymmetry": 0.93, "Vzz_axis": "at 73° to its shortest bond (to Mg)"}}}, "ground_state": {"method": "r²SCAN", "program": "dft", "energy_above_hull_meV_per_atom": 40, "magnetic_order": "none"}, "notes_on_the_results": {"notes": ["The parameters are for atoms at rest. Velocities are for the γ ray of 77.3 keV. The splitting has the sign of eQVzz, for the ground level's tabulated quadrupole moment Q of +547 mb (Stone, IAEA, INDC(NDS)-0833, 2021). A site's number counts its element's sites in the structure's order.", "At Au1 the isomer shift comes out as +6.53 mm/s.", "At Au2 the isomer shift comes out as +6.91 mm/s.", "By Löwdin's projections in the DFT code, Au1's d orbitals hold 9.78 electrons, and dxy + dx²−y² − (dxz + dyz)/2 − dz² is 0.00, with z along the axis of Vzz; Au2's d orbitals hold 9.74 electrons, and dxy + dx²−y² − (dxz + dyz)/2 − dz² is +0.01, with z along the axis of Vzz. These counts move charge from anions to cations, so they compare only between sites with like neighbours, and to about 0.03 electron. A positive imbalance makes Vzz more positive, but uneven p orbitals, which aren't counted, often outweigh it.", "The isomer shift is against a source in Pt, from the density at the nucleus by a straight line that is fitted to the measured shifts of 12 sites. It misses those by nearly a fifth of their range, so the shift isn't given as a value."]}, "run_times": {"this_property": ["r²SCAN single point with electric field gradients (9 atoms, 1,617 k-points): 51 s on 16 vCPUs (Intel Xeon).", "r²SCAN single point with electric field gradients on a coarser k-mesh as a check (9 atoms, 735 k-points): 2.9 min on 4 vCPUs (Intel Xeon).", "r²SCAN single point (9 atoms, 432 k-points): 17 s on 16 vCPUs (AMD EPYC).", "Together these used 30 vCPU-minutes."]}}